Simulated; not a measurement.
{"formula": "CrRh2Ir5", "space_group": "I4/mmm", "property": "orbital make-up of the electronic states", "method": {"name": "r²SCAN, with Löwdin's projections of the states", "program": "our DFT code", "known_error": "In our tests on 61 crystals, our DFT code and VASP agreed within 0.05 eV on a centre and 1 point on a share nine times in ten, but another choice of orbitals often changes a share by 10 to 60% of itself, and typically moves a centre by 0.1 eV, or by 0.3 for an early metal's d and 0.7 for a metal's p."}, "notes": ["Our DFT code projects the states on free atoms' orbitals, made orthogonal by Löwdin's method, and our own script averages over energy, so counts and shares are approximate.", "A shell's centre is the mean energy of the middle 80% of its filled states, over all its element's atoms, and its marks are the means around their 10% and 90% points. Its count includes its share of the bonds, so a formally empty shell has one too.", "Energies are from the Fermi level, and states are counted down to −12 eV, or −17 for Cr 3d. A shell may have gaps between its marks, so its centre is a mean and needn't be a level. Weight in a distant band can pull a mark far out, and the centre too.", "Densities of states are of both spins, and are converged to about 5%, except beside narrow peaks and in dips. Those at the Fermi level are averaged over about 0.1 eV, so beside a steep edge they take in its tail.", "The rest of the states lies in shells that aren't named, such as most elements' outer s, or in no orbital, as between the atoms. Most metals' empty p shells aren't projected on, so their neighbours' counts and shares take in part of that weight.", "These states are calculated without spin–orbit coupling, which would split Ir 5d.", "The remaining notes are on the crystal's structure and ground state.", "r²SCAN puts the magnetic metals Cr, Fe and Co too low in energy beside many of their compounds, so one that has been made can seem unstable, most of all where that element is among its competing phases.", "r²SCAN can give a metal moments that are too large, or that the real one lacks, and can choose the wrong order."], "structure": {"cell": {"a": 3.809, "c": 15.294}, "sites": [["Cr", "2a", 0, 0, 0], ["Rh", "4e", 0, 0, 0.2513], ["Ir", "2b", 0, 0, 0.5], ["Ir", "8g", 0, 0.5, 0.1233]], "relaxed_in": "r²SCAN", "starting_structure": "a calculated one from the Alexandria database"}, "values": {"filled_shells": {"Cr 3d": {"electrons_per_atom": 5.0, "centre_eV": -2.53, "lower_mark_eV": -5.9, "upper_mark_eV": -0.6}, "Rh 4d": {"electrons_per_atom": 8.2, "centre_eV": -3.25, "lower_mark_eV": -6.1, "upper_mark_eV": -0.8}, "Ir 5d": {"electrons_per_atom": 7.8, "centre_eV": -3.76, "lower_mark_eV": -6.4, "upper_mark_eV": -0.9}}, "states_at_the_fermi_level_per_eV_per_atom": 0.9, "mean_states_per_eV_per_atom_in_ranges_from_the_fermi_level": {"−1.5 to 0 eV": 1.05, "−0.3 to 0 eV": 0.85, "0 to 0.3 eV": 0.98, "0 to 1.5 eV": 0.98}, "shares_at_the_fermi_level_percent": {"Ir 5d": 55, "Rh 4d": 29, "Cr 3d": 10, "the rest": 6}, "states_at_the_fermi_level_per_eV_per_atom_of_its_element": {"Cr 3d": 0.71, "Rh 4d": 1.04, "Ir 5d": 0.79}}, "ground_state": {"method": "r²SCAN", "program": "our DFT code", "energy_above_hull_meV_per_atom": 11, "magnetic_order": "ferromagnetic"}, "notes_on_the_results": {"notes": ["Within 1.5 eV of the Fermi level the density of states, per eV and atom and averaged over about 0.1 eV, is highest (1.32) at −1.35 eV. Within 1.5 eV of the Fermi level it is lowest (0.72) at the upper end of that range."]}, "run_times": {"this_property": ["Our DFT code, r²SCAN single point with density of states (8 atoms, 10×10×10 k-mesh, 18×18×18 k-mesh for the density of states, spin-polarised): 50 s on 16 vCPUs (AMD EPYC)."]}}